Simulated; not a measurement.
{"series": "Ions by the loss of X from SiClI2X, in the gas", "what_changes": "the ligand X", "about": "These values are gathered from the members' own records, and the series may have further members that aren't given here. A pair of members is compared in the methods that have both. The methods disagree on it if two put it in opposite orders, each by more than any stated margin, and it's otherwise too close to tell if one is within that margin. Signs are counted likewise. A percentage is null where the mean size is within the margin. Agreement between methods doesn't show that they're right.", "quantities": [{"quantity": "the threshold at 0 K of dissociative attachment, with the electron on what is lost, in eV", "methods_and_checks": ["A threshold is the least energy that an electron has to bring for the parts at rest, with no barrier or resonance calculated, and a negative one means that the step gives out energy. Single points in PySCF, in a triple-zeta basis with diffuse functions (quadruple zeta for CCSD(T)), on ωB97X-D3(BJ) structures, with a shared spin–orbit shift and, unless the value is vertical, zero-point energy. A member may never have been made. Each ion has the lowest form that any start reached. Other isomers weren't searched for, and may lie lower. Thresholds of attachment aren't checked against measurements."], "members": [{"member": "e⁻ + SiHClI2 → SiClI2 + H⁻ (X = H)", "ωB97M-V": 2.9, "PBE0-D3(BJ)": 2.84, "r²SCAN-D4": 2.74, "B2GP-PLYP-D3(BJ)": 3.01, "CCSD(T)": 2.94}, {"member": "e⁻ + SiFClI2 → SiClI2 + F⁻ (X = F)", "ωB97M-V": 2.99, "PBE0-D3(BJ)": 2.8, "r²SCAN-D4": 2.84, "B2GP-PLYP-D3(BJ)": 2.85, "CCSD(T)": 2.99}, {"member": "e⁻ + SiClBrI2 → SiClI2 + Br⁻ (X = Br)", "ωB97M-V": 0.44, "PBE0-D3(BJ)": 0.35, "r²SCAN-D4": 0.24, "B2GP-PLYP-D3(BJ)": 0.4, "CCSD(T)": 0.39}], "agreement": {"margin": 0.05, "all methods": {"on_each_member's_sign": {"agree": 3, "disagree": 0}, "on_each_pair's_order": {"agree": 2, "disagree": 1}}, "PBE0-D3(BJ) against ωB97M-V": {"on_each_member's_sign": {"agree": 3, "disagree": 0}, "on_each_pair's_order": {"agree": 2, "disagree": 0, "too_close_to_tell": 1}, "mean_difference": -0.113, "mean_absolute_difference_as_percent_of_the_mean_size": 5.4, "mean_absolute_difference_in_changes_between_members_as_percent_of_their_mean_size": 5.1}, "r²SCAN-D4 against ωB97M-V": {"on_each_member's_sign": {"agree": 3, "disagree": 0}, "on_each_pair's_order": {"agree": 3, "disagree": 0}, "mean_difference": -0.17, "mean_absolute_difference_as_percent_of_the_mean_size": 8.1, "mean_absolute_difference_in_changes_between_members_as_percent_of_their_mean_size": 2.0}, "B2GP-PLYP-D3(BJ) against ωB97M-V": {"on_each_member's_sign": {"agree": 3, "disagree": 0}, "on_each_pair's_order": {"agree": 2, "disagree": 1}, "mean_difference": -0.0233, "mean_absolute_difference_as_percent_of_the_mean_size": 4.6, "mean_absolute_difference_in_changes_between_members_as_percent_of_their_mean_size": 9.8}, "CCSD(T) against ωB97M-V": {"on_each_member's_sign": {"agree": 3, "disagree": 0}, "on_each_pair's_order": {"agree": 2, "disagree": 0, "too_close_to_tell": 1}, "mean_difference": -0.00333, "mean_absolute_difference_as_percent_of_the_mean_size": 1.4, "mean_absolute_difference_in_changes_between_members_as_percent_of_their_mean_size": 3.5}}}, {"quantity": "the threshold at 0 K of dissociative ionisation, in eV", "methods_and_checks": ["A threshold is the least energy that an electron has to bring for the parts at rest, with no barrier or resonance calculated, and a negative one means that the step gives out energy. Single points in PySCF, in a triple-zeta basis with diffuse functions (quadruple zeta for CCSD(T)), on ωB97X-D3(BJ) structures, with a shared spin–orbit shift and, unless the value is vertical, zero-point energy. A member may never have been made. Each ion has the lowest form that any start reached. Other isomers weren't searched for, and may lie lower. The check that follows covers only the members that are marked as within it. On 16 measured thresholds of dissociative ionisation (of halomethanes, three hydrides and three carbonyls), ωB97M-V is off by a mean of 0.25 eV (2.1%), which passes the limit of 3% that was set beforehand, as do its trends."], "members": [{"member": "e⁻ + SiHClI2 → SiClI2⁺ + H + 2 e⁻ (X = H)", "ωB97M-V": 11.02, "PBE0-D3(BJ)": 10.9, "r²SCAN-D4": 10.91, "B2GP-PLYP-D3(BJ)": 10.87, "CCSD(T)": 11.02}, {"member": "e⁻ + SiFClI2 → SiClI2⁺ + F + 2 e⁻ (X = F)", "ωB97M-V": 13.69, "PBE0-D3(BJ)": 13.49, "r²SCAN-D4": 13.61, "B2GP-PLYP-D3(BJ)": 13.55, "CCSD(T)": 13.7}, {"member": "e⁻ + SiClBrI2 → SiClI2⁺ + Br + 2 e⁻ (X = Br)", "ωB97M-V": 11.03, "PBE0-D3(BJ)": 11.08, "r²SCAN-D4": 11.06, "B2GP-PLYP-D3(BJ)": 10.98, "CCSD(T)": 11.02}], "agreement": {"margin": 0.05, "all methods": {"on_each_member's_sign": {"agree": 3, "disagree": 0}, "on_each_pair's_order": {"agree": 2, "disagree": 0, "too_close_to_tell": 1}}, "PBE0-D3(BJ) against ωB97M-V": {"on_each_member's_sign": {"agree": 3, "disagree": 0}, "on_each_pair's_order": {"agree": 2, "disagree": 0, "too_close_to_tell": 1}, "mean_difference": -0.09, "mean_absolute_difference_as_percent_of_the_mean_size": 1.0, "mean_absolute_difference_in_changes_between_members_as_percent_of_their_mean_size": 9.4}, "r²SCAN-D4 against ωB97M-V": {"on_each_member's_sign": {"agree": 3, "disagree": 0}, "on_each_pair's_order": {"agree": 2, "disagree": 0, "too_close_to_tell": 1}, "mean_difference": -0.0533, "mean_absolute_difference_as_percent_of_the_mean_size": 0.6, "mean_absolute_difference_in_changes_between_members_as_percent_of_their_mean_size": 5.2}, "B2GP-PLYP-D3(BJ) against ωB97M-V": {"on_each_member's_sign": {"agree": 3, "disagree": 0}, "on_each_pair's_order": {"agree": 2, "disagree": 0, "too_close_to_tell": 1}, "mean_difference": -0.113, "mean_absolute_difference_as_percent_of_the_mean_size": 1.0, "mean_absolute_difference_in_changes_between_members_as_percent_of_their_mean_size": 3.7}, "CCSD(T) against ωB97M-V": {"on_each_member's_sign": {"agree": 3, "disagree": 0}, "on_each_pair's_order": {"agree": 2, "disagree": 0, "too_close_to_tell": 1}, "mean_difference": 0.0, "mean_absolute_difference_as_percent_of_the_mean_size": 0.1, "mean_absolute_difference_in_changes_between_members_as_percent_of_their_mean_size": 0.7}}}, {"quantity": "the threshold at 0 K of dissociative attachment, with the electron on what remains, in eV", "methods_and_checks": ["A threshold is the least energy that an electron has to bring for the parts at rest, with no barrier or resonance calculated, and a negative one means that the step gives out energy. Single points in PySCF, in a triple-zeta basis with diffuse functions (quadruple zeta for CCSD(T)), on ωB97X-D3(BJ) structures, with a shared spin–orbit shift and, unless the value is vertical, zero-point energy. A member may never have been made. Each ion has the lowest form that any start reached. Other isomers weren't searched for, and may lie lower. Thresholds of attachment aren't checked against measurements."], "members": [{"member": "e⁻ + SiHClI2 → SiClI2⁻ + H (X = H)", "ωB97M-V": 0.39, "PBE0-D3(BJ)": 0.38, "r²SCAN-D4": 0.46, "B2GP-PLYP-D3(BJ)": 0.44, "CCSD(T)": 0.49}, {"member": "e⁻ + SiFClI2 → SiClI2⁻ + F (X = F)", "ωB97M-V": 3.06, "PBE0-D3(BJ)": 2.97, "r²SCAN-D4": 3.16, "B2GP-PLYP-D3(BJ)": 3.12, "CCSD(T)": 3.16}, {"member": "e⁻ + SiClBrI2 → SiClI2⁻ + Br (X = Br)", "ωB97M-V": 0.4, "PBE0-D3(BJ)": 0.56, "r²SCAN-D4": 0.61, "B2GP-PLYP-D3(BJ)": 0.55, "CCSD(T)": 0.48}], "agreement": {"margin": 0.05, "all methods": {"on_each_member's_sign": {"agree": 3, "disagree": 0}, "on_each_pair's_order": {"agree": 2, "disagree": 0, "too_close_to_tell": 1}}, "PBE0-D3(BJ) against ωB97M-V": {"on_each_member's_sign": {"agree": 3, "disagree": 0}, "on_each_pair's_order": {"agree": 2, "disagree": 0, "too_close_to_tell": 1}, "mean_difference": 0.02, "mean_absolute_difference_as_percent_of_the_mean_size": 6.8, "mean_absolute_difference_in_changes_between_members_as_percent_of_their_mean_size": 9.4}, "r²SCAN-D4 against ωB97M-V": {"on_each_member's_sign": {"agree": 3, "disagree": 0}, "on_each_pair's_order": {"agree": 2, "disagree": 0, "too_close_to_tell": 1}, "mean_difference": 0.127, "mean_absolute_difference_as_percent_of_the_mean_size": 9.9, "mean_absolute_difference_in_changes_between_members_as_percent_of_their_mean_size": 5.2}, "B2GP-PLYP-D3(BJ) against ωB97M-V": {"on_each_member's_sign": {"agree": 3, "disagree": 0}, "on_each_pair's_order": {"agree": 2, "disagree": 0, "too_close_to_tell": 1}, "mean_difference": 0.0867, "mean_absolute_difference_as_percent_of_the_mean_size": 6.8, "mean_absolute_difference_in_changes_between_members_as_percent_of_their_mean_size": 3.7}, "CCSD(T) against ωB97M-V": {"on_each_member's_sign": {"agree": 3, "disagree": 0}, "on_each_pair's_order": {"agree": 2, "disagree": 0, "too_close_to_tell": 1}, "mean_difference": 0.0933, "mean_absolute_difference_as_percent_of_the_mean_size": 7.3, "mean_absolute_difference_in_changes_between_members_as_percent_of_their_mean_size": 0.7}}}]}